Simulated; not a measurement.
{"formula": "CaAgSeI", "space_group": "R-3m", "property": "one free layer's structure and bands, and the energy to peel it off the crystal", "method": {"name": "r²SCAN+rVV10, with HSE06 for the gap that is marked so", "program": "dft", "known_error": "In our tests its exfoliation energies lay within the wide scatter of measurements for three crystals and 35% under the one measurement for a fourth, the gaps of 11 monolayers were on average a fifth narrower than tunnelling spectra give on a substrate (which itself narrows them), and the ionisation energies of three dichalcogenides were within 0.15 eV of the usual values on a substrate, so that with the narrow gaps their affinities came out 0.4 to 0.6 eV too large, while wide-gap BN's ionisation energy was 1.5 eV too small. Those tests were all without HSE06."}, "notes": ["The layer's other figures leave out spin–orbit coupling.", "The shortest contact between the crystal's layers is I–I.", "The layer was relaxed with about 14 Å of vacuum between its images, keeping its symmetry, and wasn't tested for distortions or unstable vibrations. Its cell is converged to about 0.3% by its stress, with any steps made between relaxations in fixed cells.", "The space group and the ground state are the bulk crystal's, as are the sizes of the errors in the later notes, though their warnings about the method hold for the layer too.", "The remaining notes are on the crystal's structure and ground state.", "r²SCAN+rVV10 puts Cu's and Ag's filled d levels too high, so such a compound's gap is typically 0.6 to 1.1 eV too narrow, and can close."], "caution": "Some of these results are doubtful; see the notes after them.", "structure": {"free_layer": {"layer_group_in_its_standard_setting": "p-3m1", "cell": {"a": 4.351, "b": 4.351, "gamma": 120.0}, "columns": ["element", "x", "y", "height_Å"], "atoms": [["Ag", 0.3333, 0.6667, -0.798], ["Ag", 0.6667, 0.3333, 0.798], ["Ca", 0.0, 0.0, -3.498], ["Ca", 0.0, 0.0, 3.498], ["Se", 0.6667, 0.3333, -1.929], ["Se", 0.3333, 0.6667, 1.929], ["I", 0.3333, 0.6667, -5.327], ["I", 0.6667, 0.3333, 5.327]], "relaxed_in": "r²SCAN+rVV10"}, "bulk_crystal": {"cell": {"a": 4.351, "c": 42.385}, "sites": [["Ag", "6c", 0, 0, 0.1855], ["Ca", "6c", 0, 0, 0.4175], ["Se", "6c", 0, 0, 0.1212], ["I", "6c", 0, 0, 0.2924]], "relaxed_in": "r²SCAN+rVV10", "starting_structure": "a calculated one from the Alexandria database"}}, "values": {"exfoliation_energy_meV_per_Å2": 12.3, "exfoliation_energy_meV_per_atom": 25, "exfoliation_energy_from_a_better_stacking_meV_per_Å2": 12.5, "layer_band_gap_eV": 2.15, "layer_gap_is_direct": true, "layer_valence_top_at": "Γ", "layer_conduction_bottom_at": "Γ", "layer_band_gap_hse06_eV": 2.7, "layer_band_gap_with_spin_orbit_eV": 2.0, "layer_ionisation_energy_eV": 6.37, "layer_electron_affinity_eV": 4.22, "layer_magnetic_order": "none", "layer_thickness_between_outermost_nuclei_Å": 10.65, "layer_strain_when_freed_percent": 0.0, "layer_spacing_in_the_crystal_Å": 14.13, "shortest_contact_between_layers_Å": 4.29}, "ground_state": {"method": "r²SCAN+rVV10", "program": "dft", "energy_above_hull_meV_per_atom": 20, "magnetic_order": "none"}, "notes_on_the_results": {"notes": ["By an estimate from runs of rigid layers, the crystal would gain 0.2 meV/Å² by sliding its layers to another stacking.", "Where the edges lie is less sure than the gap, since other valleys may come close.", "In HSE06, by the DFT code, at the same positions and without spin–orbit coupling, the layer's gap is 2.70 eV, direct or nearly so. The crystal's gap in HSE06 is 2.50 eV.", "In the DFT code's r²SCAN+rVV10, the layer's gap is 2.00 eV with spin–orbit coupling and 2.15 eV without."]}, "run_times": {"this_property": ["r²SCAN+rVV10 single point, 6 runs (8 atoms): from 5 s to 11 s (both of those: 72 k-points) on 4 vCPUs, summing to 43 s.", "r²SCAN+rVV10 relaxation in a fixed cell, 2 runs (8 atoms, 36 k-points, cell with vacuum): 7 s (2 steps) and 13 s (5 steps) on 4 vCPUs (AMD EPYC).", "r²SCAN+rVV10 single point with band energies, 4 runs (8 atoms, cell with vacuum): from 6 s (36 k-points, bands at 4 k-points) to 21 s (27 k-points, bands at 32 k-points) on 4 vCPUs, summing to 54 s.", "HSE06 single point (8 atoms, 27 k-points, cell with vacuum): 10 s on 16 vCPUs (AMD EPYC).", "HSE06 single point with band energies (8 atoms, 49 k-points, bands at 1 k-point): 16 s on 16 vCPUs (Intel Xeon).", "r²SCAN+rVV10+SOC single point with band energies, 2 runs (8 atoms, 25 k-points, cell with vacuum): 5 s (with a search for the band edges over many further k-points) and 11 s (bands at 7 k-points) on 16 vCPUs (Intel Xeon).", "Together these used 19 vCPU-minutes."]}}